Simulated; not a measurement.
{"formula": "NbMn2", "space_group": "P6_3/mmc", "property": "surface energy and work function", "of": {"face": "(1 0 -1 1)", "termination": "half a plane of Mn, with 2 Mn at 0.32 Å beneath it as cut"}, "method": {"name": "r²SCAN on a slab", "program": "dft", "known_error": "In our r²SCAN tests on four faces of Fe and Ni, work functions were 0.25 to 1.0 eV too low, and Fe's mean surface energy matched measurement; other magnets' are untested."}, "notes": ["The slab was started in the crystal's magnetic order, and no other was tried at the face.", "The surface stress is rough: in our test on one face of a metal, it went from 0.8 to 1.9 N/m with the mesh and the thickness.", "The moments are sizes, for each element's outermost atoms, however deep those lie. Each is within a sphere whose radius is about 0.4 of its atom's shortest bond, so a change in that bond at the face changes the value by that alone.", "The cut leaves half of one plane on each side, and a face that ends in a whole plane can have very different values.", "The slab is bare and stoichiometric. A learned potential (PET-OMat) chose its cut and starting positions, from which r²SCAN relaxed it. A reconstruction may have been missed, and no other thickness was tried.", "The remaining notes are on the crystal's structure and ground state.", "A non-collinear magnetic order, of which none was calculated, may be lower.", "r²SCAN can give a metal moments that are too large, or that the real one lacks, and can choose the wrong order."], "caution": "The crystal's structure or ground state is in some doubt; see the notes after the results.", "structure": {"cell": {"a": 5.028, "c": 8.046}, "sites": [["Nb", "4f", "1/3", "2/3", 0.069], ["Mn", "2a", 0, 0, 0], ["Mn", "6h", 0.8282, 0.6564, 0.25]], "relaxed_in": "r²SCAN", "starting_structure": "a calculated one from the Materials Project", "slab": {"atoms": 72, "thickness_A": 11.5, "surface_cell": {"a": 9.52, "b": 9.99, "gamma": 74.2}}}, "values": {"surface_energy_J_per_m2": 2.43, "work_function_eV": 4.07, "tensile_surface_stress_averaged_over_directions_N_per_m": 0.8, "outer_atoms_move_out_from_slab_middle_A": {"Mn": -0.12}, "moment_within_spheres_of_topmost_atoms_μB": {"Mn": 4.07}, "their_moment_within_spheres_in_the_crystal_μB": {"Mn": 2.9}}, "ground_state": {"method": "r²SCAN", "program": "dft", "energy_above_hull_meV_per_atom": 0, "magnetic_order": "antiferromagnetic"}, "notes_on_the_results": {"notes": ["The cut breaks 41.5 Nb–Mn (2.87 to 3.00 Å), 15.3 Mn–Mn (2.40 to 2.52 Å) and 6.6 Nb–Nb (2.92 to 3.20 Å) bonds per nm², for the two new faces together.", "Another cut of this face gives 2.41 J/m², as the mean of its two sides.", "Another cut of this face gives 2.39 J/m², as the mean of its two sides.", "The remaining notes are on the crystal's structure and ground state.", "In its magnetic order, a distortion strains the crystal by up to 1.3% and shifts atoms by up to 0.08 Å, which is averaged out in the structure that is given."]}, "run_times": {"this_property": ["The learned potential PET-OMat, first guess at the structure, which DFT may not use (24 atoms): 10 s on 4 vCPUs (AMD EPYC).", "The learned potential PET-OMat, screening and relaxations of candidate slabs, 3 runs (at most 96 atoms): from 83 s (1 face) to 4.7 min (7 faces) on 16 vCPUs (AMD EPYC), summing to 7.9 min.", "r²SCAN relaxation in a fixed cell, 6 runs (spin-polarised, cell with vacuum): from 4.1 min (48 atoms, 40 k-points, 6 steps) to 14 min (72 atoms, 16 k-points, 8 steps) on 16 vCPUs (AMD EPYC), summing to 50 min.", "r²SCAN single point, 9 runs (spin-polarised): from 55 s (24 atoms, 693 k-points) to 11 min (72 atoms, 36 k-points, cell with vacuum) on 16 vCPUs (AMD EPYC), summing to 53 min.", "Together these used 30 vCPU-hours.", "These runs were for 6 cuts of its faces together."]}}